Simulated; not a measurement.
{"formula": "MgMo2O4", "space_group": "Fd-3m", "property": "surface energy and band edges", "of": {"face": "(3 1 1)", "terminations": ["4 O, with Mg at 0.33 Å, 3 Mo at 0.67 Å, Mg at 0.99 Å, 4 O at 1.32 Å and Mo at 1.95 Å beneath it as cut", "Mo, with 4 O at 0.63 Å beneath it as cut"]}, "method": {"name": "r²SCAN+U (U = 2.7 eV on Mo) on a slab", "program": "dft"}, "notes": ["The cut breaks 14.0 Mo–O (2.14 to 2.15 Å) and 3.1 Mg–O (1.99 Å) bonds per nm², for the two new faces together.", "The slab's two sides differ, so its energy and stress are their means, and any pair of numbers is in the order of the terminations.", "With a U, the d or f electrons at a face may have several states, and no other was sought.", "The slab is bare and stoichiometric. A learned potential (PET-OMat) chose its cut.", "The remaining notes are on the crystal's structure and ground state.", "The gap in r²SCAN+U may be too narrow, but a U on Mo or W can also open a gap in a crystal that is really a metal.", "r²SCAN+U can choose the wrong magnetic order, or give one to a crystal that really has none."], "caution": "Some of these results are doubtful; see the notes after them.", "values": {"mean_surface_energy_J_per_m2": null, "ionisation_energy_eV": null, "electron_affinity_eV": null}, "structure": {"origin_choice": 2, "cell": {"a": 8.783}, "sites": [["Mg", "8a", 0.125, 0.125, 0.125], ["Mo", "16d", 0.5, 0.5, 0.5], ["O", "32e", 0.2558, 0.2558, 0.2558]], "relaxed_in": "r²SCAN+U (U = 2.7 eV on Mo)", "starting_structure": "a calculated one from the Materials Project", "slab": {"atoms": 168, "thickness_A": 15.8, "surface_cell": {"a": 10.81, "b": 12.45, "gamma": 107.5}}}, "ground_state": {"method": "r²SCAN+U", "program": "dft", "energy_above_hull_meV_per_atom": 0, "magnetic_order": "antiferromagnetic"}, "notes_on_the_results": {"notes": ["As cut, the slab has an electric field inside, from a polar cut or from charge that passes between its sides, and it wasn't relaxed. Another termination of this face needn't have one. Such a field tilts a slab's levels, and makes its energy depend on its thickness. So its figures are unreliable, and none is given as a value.", "The remaining notes are on the crystal's structure and ground state.", "In its magnetic order, a distortion strains the crystal by up to 1.0% and shifts atoms by up to 0.04 Å, which is averaged out in the structure that is given.", "A U works against bonds between atoms of Mo or W, and favours moments in their place: in our tests with r²SCAN, it removed the pairs of MoO₂'s measured structure, and took the real La₂Mo₂O₇ from 9 to 67 meV per atom above the hull. Here such atoms have moments and lie near enough to bond, so those moments, the structure and any gap may be false, and the crystal may seem more stable than it is."], "on_the_method": {"known_error": "None applies, since it gives no value."}}, "run_times": {"this_property": ["The learned potential PET-OMat, first guess at the structure, which DFT may not use (28 atoms): 9 s on 4 vCPUs (Intel Xeon).", "The learned potential PET-OMat, screening and relaxations of candidate slabs, 5 runs: from 11 s (at most 96 atoms) to 7.7 min (at most 200 atoms, 3 faces) on 16 vCPUs, summing to 18 min.", "r²SCAN+U single point, 18 runs (spin-polarised): from 23 s (56 atoms, 4 k-points, cell with vacuum) to 9.6 min (168 atoms, 9 k-points, cell with vacuum) on 16 vCPUs, summing to 55 min.", "r²SCAN+U single point, 4 runs (28 atoms, spin-polarised): from 25 s (48 k-points) to 50 s (105 k-points) on 4 vCPUs (AMD EPYC), summing to 2.6 min.", "r²SCAN+U single point, 5 runs (spin-polarised, cell with vacuum): from 7.7 min (84 atoms, 45 k-points) to 29 min (168 atoms, 25 k-points) on 32 vCPUs, summing to 73 min.", "r²SCAN+U relaxation in a fixed cell (84 atoms, 6 k-points, spin-polarised, cell with vacuum, 12 steps): 19 s on one H100 GPU.", "r²SCAN+U relaxation in a fixed cell, 7 runs (spin-polarised, cell with vacuum): from 2.0 min (56 atoms, 9 k-points, 10 steps) to 19 min (84 atoms, 24 k-points, 2 steps) on 16 vCPUs, summing to 55 min.", "r²SCAN+U relaxation in a fixed cell (112 atoms, 24 k-points, spin-polarised, cell with vacuum, 7 steps): 9.9 min on 32 vCPUs (AMD EPYC).", "HSE06 single point with band energies (28 atoms, 3×3×3 k-mesh, bands at 3 k-points, spin-polarised): 2.2 min on 16 vCPUs (Intel Xeon 6975P-C).", "PBEsol+U single point (28 atoms, 8 k-points, spin-polarised): 4 s on 4 vCPUs (AMD EPYC 9R45).", "HSE06 single point, 2 runs (spin-polarised): 87 s (28 atoms, 3×3×3 k-mesh) and 31 min (56 atoms, 4 k-points, cell with vacuum) on 16 vCPUs.", "HSE06 single point, 2 runs (spin-polarised, cell with vacuum): 91 min (84 atoms, 6 k-points) and 2.6 h (112 atoms, 4 k-points) on 32 vCPUs (AMD EPYC).", "r²SCAN+U single point with band energies, 2 runs (28 atoms, bands at 1 k-point, spin-polarised): 17 s (3×3×3 k-mesh) and 20 s (32 k-points) on 4 vCPUs (AMD EPYC).", "r²SCAN+U single point with band energies, 3 runs (spin-polarised, cell with vacuum): from 5.2 min (84 atoms, 16 k-points, bands at 20 k-points) to 17 min (168 atoms, 9 k-points, bands at 14 k-points) on 16 vCPUs (AMD EPYC), summing to 32 min.", "HSE06 single point, unfinished (84 atoms, 8 k-points, spin-polarised, cell with vacuum): 8.3 h on 32 vCPUs (AMD EPYC).", "Together these used 494 vCPU-hours and 19 s of an H100.", "These runs were for 6 cuts of its faces together."]}}